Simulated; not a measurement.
{"formula": "Ca2Pd7ZnP3", "space_group": "I-4m2", "property": "plasma frequency and Fermi velocity", "method": {"name": "r²SCAN", "program": "The DFT code and BoltzTraP2 26.3.1", "known_error": "In our tests on 28 metals, its plasma frequencies missed the measured ones by 13% in the median and were mostly too high, most of all in the magnets Fe and FeSn, at 1.7 and 2.6 times the measured."}, "notes": ["BoltzTraP2 interpolated the bands from 641 irreducible k-points. The sums over the Fermi surface are at 300 K, without spin–orbit coupling. The plasma frequency is Drude's, unscreened. All electrons are taken to have one mean free path λ, which isn't calculated. Correlations that make electrons heavier are left out."], "structure": {"cell": {"a": 4.089, "c": 25.966}, "sites": [["Ca", "4e", 0, 0, 0.337], ["Pd", "2a", 0, 0, 0], ["Pd", "4e", 0, 0, 0.2092], ["Pd", "4f", 0, 0.5, 0.0704], ["Pd", "4f", 0, 0.5, 0.5714], ["Zn", "2b", 0, 0, 0.5], ["P", "2c", 0, 0.5, 0.25], ["P", "4e", 0, 0, 0.1198]], "relaxed_in": "r²SCAN", "starting_structure": "a calculated one, made by putting other elements into a structure from the Materials Project or the Crystallography Open Database and relaxing it with the learned potential PET-OMat"}, "values": {"plasma_frequency_eV": 3.14, "rms_fermi_velocity_1e5_m_per_s": 4.43, "resistivity_times_mean_free_path_1e-16_ohm_m2": 23.7, "lowest_plasma_frequency_eV": 1.19, "highest_plasma_frequency_eV": 3.76, "resistivity_times_mean_free_path_along_best_axis_1e-16_ohm_m2": 16.8, "resistivity_times_mean_free_path_along_worst_axis_1e-16_ohm_m2": 135}, "ground_state": {"method": "r²SCAN", "program": "dft", "energy_above_hull_meV_per_atom": 0, "magnetic_order": "none"}, "notes_on_the_results": {"notes": ["The plasma frequency is 3.76 eV in the ab plane and 1.19 along c, with a root mean square of 3.14. On their own k-mesh, these sums have 0.32 states per eV and atom at the Fermi level.", "The resistivity times λ is 16.8 × 10⁻¹⁶ Ω m² in the ab plane and 135 along c, with a harmonic mean of 23.7."]}, "run_times": {"this_property": ["r²SCAN single point with band energies (13 atoms, 200 k-points, bands at 45 k-points): 30 s on 4 vCPUs (AMD EPYC).", "r²SCAN single point with band energies, 6 runs (13 atoms, 200 k-points): from 18 s (bands at 106 k-points) to 43 s (bands at 641 k-points) on 16 vCPUs (AMD EPYC), summing to 3.4 min.", "BoltzTraP2, band interpolation and Boltzmann transport, 4 runs (13 atoms, 8 bands): from 5 s (45 irreducible k-points) to 7 s (641 irreducible k-points) on 4 vCPUs (AMD EPYC), summing to 22 s.", "Together these used 58 vCPU-minutes."]}}